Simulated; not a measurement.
{"pair": "W–Os", "atomic_numbers": [74, 76], "series": ["Short-range repulsion between W and another atom", "Short-range repulsion between Os and another atom"], "about": "The energy of two neutral atoms as they're pushed together, over that of the separate atoms in the same method. It sets how an ion scatters and slows in plasma etching, sputtering and implantation. Each value is that of the lowest electronic state found with the nuclei at rest. A real collision can be too fast to stay in that state, and can eject electrons, and in a solid the neighbours change the last few eV.", "method": "All-electron calculations in PySCF, spin-unrestricted, with scalar relativity (spin-free X2C), Gaussian nuclei, density fitting and no spin–orbit coupling. The basis is Dyall's uncontracted all-electron triple-zeta one, to which we added even-tempered diffuse functions, and d and f functions in its gaps. It has no counterpoise correction. Of the functionals, r²SCAN is the main one, and only ωB97M-V has a term for dispersion.", "search": "At each distance r²SCAN searched the spins and the numbers of filled σ, π, δ and φ orbitals, in the like double-zeta basis, with real orbitals and the symmetry C2v. It moved one electron at a time, tried the neighbouring distances' configurations and orbitals, and tried opposite spins on the two atoms. The other methods ranked up to twelve of its configurations within 2 eV of its lowest, in that basis. Its own lowest few and each of theirs were then run in the triple-zeta basis, where each method gives its lowest. They all start from r²SCAN's orbitals, so they can miss a state that it puts higher or lacks, as where Hartree–Fock would part the two spins further, or slide into another of the same symmetry. No solution's stability was tested, so one may be a saddle point, and too high. For each free atom, up to eight within 2 eV were run in every method. A d-block atom was also run from every high-spin filling of its s and d orbitals, and of their hybrids. Under about 100 eV, Hartree–Fock then made a like search of its own for the pair, and gives the lower of its two results. MP2 and CCSD(T) weren't run on that search's states.", "formulas": "ZBL, Kr–C and Molière aren't calculations of this pair. They're the general screened Coulomb formulas that simulators of sputtering and implantation use, with the last two on Firsov's screening length, as in SDTrimSP's manual (Mutzke et al., report IPP 2019-02).", "numerical_checks": "A sample of 89 pairs was searched again, about twice as widely. Atoms with open d shells are the hardest to search, and there is one such atom in 39 of those pairs, and two in 14. Of the sample's 1845 distances, the second search was over 0.05 eV lower at 5 (at worst by 0.08 eV, for Mg–La at 2.2 Å, or 4% of its energy of 2.11 eV), and the first at 4 (at worst by 0.12 eV, for Br–Zr at 2 Å, or 7.1% of its energy of -1.67 eV). At 24 test geometries of 12 pairs, a much finer grid, exact integrals on the same density, and dropping fewer nearly dependent functions each moved r²SCAN's repulsion by at most 0.004 eV, and at most 0.7%.", "lab_check": "This sort of pair hasn't been checked against measurements, which we have only for pairs of noble gases. Pairs of noble gases missed our check against 26 curves of 14 pairs, which were fitted to the scattering of fast beams between 1954 and 1974, and mostly come from one review (Leonas, Sov. Phys. Usp. 15, 266 (1973)). At the middles of those curves, from 0.4 to 78 eV, r²SCAN's closest approach is off by a mean 5.4% (the mark was 5%, the signed mean is +3.7% and the worst 13%), CCSD(T)'s by 5.4% and the ZBL formula's by 9.7%. In its changes between pairs, of a mean 0.61 Å, r²SCAN is off by 21% (the mark was a third), with the right sign in 219 of the 222 over 0.1 Å.", "doubts": ["All the methods lack spin–orbit coupling, which is strong in Os and W. In rough tests of six pairs with W, Pt, Pb or Bi (smeared r²SCAN without spin, in the double-zeta basis), it raised the repulsion by 8 to 48% at 2 to 5 eV, and moved it by up to 5% near 35 eV, and by at most 0.6% over 200 eV. So the last few eV are probably too low, and the free atom's spin needn't be the real one's."], "free_atoms_in_r²SCAN": {"W": {"spin": 6, "highest_filled_level_eV": -4.3}, "Os": {"spin": 4, "highest_filled_level_eV": -5.02}}, "energies_eV": [{"distance_Å": 0.45, "r²SCAN": 7418.3, "LDA": 7400.0, "PBE0": 7413.2, "ωB97M-V": 7416.7, "Hartree–Fock": 7422.6, "ZBL": 8717.1, "Kr–C": 7173.2, "Molière": 9196.1}, {"distance_Å": 0.5, "r²SCAN": 5215.3, "LDA": 5200.1, "PBE0": 5211.1, "ωB97M-V": 5213.6, "Hartree–Fock": 5217.6, "ZBL": 6244.4, "Kr–C": 5055.8, "Molière": 6664.6}, {"distance_Å": 0.6, "r²SCAN": 2629.2, "LDA": 2618.9, "PBE0": 2626.7, "ωB97M-V": 2628.3, "Hartree–Fock": 2629.4, "ZBL": 3378.4, "Kr–C": 2649.8, "Molière": 3611.1}, {"distance_Å": 0.7, "r²SCAN": 1423.7, "LDA": 1416.2, "PBE0": 1422.3, "ωB97M-V": 1423.5, "Hartree–Fock": 1424.8, "ZBL": 1927.5, "Kr–C": 1463.9, "Molière": 2015.1}, {"distance_Å": 0.8, "r²SCAN": 805.1, "LDA": 799.2, "PBE0": 804.4, "ωB97M-V": 805.3, "Hartree–Fock": 807.9, "ZBL": 1144.7, "Kr–C": 838.9, "Molière": 1148.4}, {"distance_Å": 0.9, "r²SCAN": 466.7, "LDA": 461.8, "PBE0": 466.5, "ωB97M-V": 467.1, "Hartree–Fock": 470.6, "ZBL": 702.2, "Kr–C": 493.3, "Molière": 664.9}, {"distance_Å": 1.0, "r²SCAN": 275.4, "LDA": 271.2, "PBE0": 275.4, "ωB97M-V": 275.8, "Hartree–Fock": 279.9, "ZBL": 442.8, "Kr–C": 295.6, "Molière": 389.8}, {"distance_Å": 1.1, "r²SCAN": 164.0, "LDA": 160.2, "PBE0": 164.1, "ωB97M-V": 164.4, "Hartree–Fock": 168.9, "ZBL": 286.2, "Kr–C": 179.6, "Molière": 230.8}, {"distance_Å": 1.2, "r²SCAN": 97.38, "LDA": 93.61, "PBE0": 97.45, "ωB97M-V": 97.62, "Hartree–Fock": 102.8, "ZBL": 189.0, "Kr–C": 110.3, "Molière": 137.8}, {"distance_Å": 1.3, "r²SCAN": 56.56, "LDA": 52.87, "PBE0": 56.72, "ωB97M-V": 56.92, "Hartree–Fock": 62.99, "ZBL": 127.4, "Kr–C": 68.27, "Molière": 82.87}, {"distance_Å": 1.4, "r²SCAN": 31.21, "LDA": 27.72, "PBE0": 31.46, "ωB97M-V": 31.83, "Hartree–Fock": 38.17, "ZBL": 87.4, "Kr–C": 42.56, "Molière": 50.12}, {"distance_Å": 1.5, "r²SCAN": 15.72, "LDA": 12.39, "PBE0": 16.08, "ωB97M-V": 16.51, "Hartree–Fock": 23.19, "ZBL": 60.92, "Kr–C": 26.68, "Molière": 30.47}, {"distance_Å": 1.6, "r²SCAN": 6.39, "LDA": 3.131, "PBE0": 6.843, "ωB97M-V": 7.35, "Hartree–Fock": 14.32, "ZBL": 43.07, "Kr–C": 16.8, "Molière": 18.61}, {"distance_Å": 1.8, "r²SCAN": -2.123, "LDA": -5.331, "PBE0": -1.516, "ωB97M-V": -0.847, "Hartree–Fock": 5.538, "ZBL": 22.31, "Kr–C": 6.746, "Molière": 7.019}, {"distance_Å": 2.0, "r²SCAN": -4.256, "LDA": -7.291, "PBE0": -3.674, "ωB97M-V": -3.006, "Hartree–Fock": 2.217, "ZBL": 12.0, "Kr–C": 2.743, "Molière": 2.68}], "closest_approach": {"about": "The turning point of a head-on collision with that energy in the centre-of-mass frame, by interpolating each method's energies.", "values": [{"energy_eV": 1, "distance_Å": {"r²SCAN": 1.695, "LDA": 1.633, "PBE0": 1.709, "ωB97M-V": 1.726, "ZBL": 2.879, "Kr–C": 2.227, "Molière": 2.207}, "formulas'_errors_in_%_of_r²SCAN's_distance": {"ZBL": 69.8, "Kr–C": 31.4, "Molière": 30.2}, "of_the_methods_but_Hartree–Fock": {"spread_in_%_of_r²SCAN's_distance": 5.5, "against_ZBL": "all stop the atoms closer together"}}, {"energy_eV": 3, "distance_Å": {"r²SCAN": 1.654, "LDA": 1.602, "PBE0": 1.664, "ωB97M-V": 1.676, "Hartree–Fock": 1.933, "ZBL": 2.478, "Kr–C": 1.98, "Molière": 1.976}, "formulas'_errors_in_%_of_r²SCAN's_distance": {"ZBL": 49.8, "Kr–C": 19.7, "Molière": 19.5}, "of_the_methods_but_Hartree–Fock": {"spread_in_%_of_r²SCAN's_distance": 4.5, "against_ZBL": "all stop the atoms closer together"}}, {"energy_eV": 10, "distance_Å": {"r²SCAN": 1.555, "LDA": 1.521, "PBE0": 1.559, "ωB97M-V": 1.565, "Hartree–Fock": 1.675, "ZBL": 2.061, "Kr–C": 1.713, "Molière": 1.727}, "formulas'_errors_in_%_of_r²SCAN's_distance": {"ZBL": 32.5, "Kr–C": 10.2, "Molière": 11.1}, "of_the_methods_but_Hartree–Fock": {"spread_in_%_of_r²SCAN's_distance": 2.8, "against_ZBL": "all stop the atoms closer together"}}, {"energy_eV": 30, "distance_Å": {"r²SCAN": 1.406, "LDA": 1.389, "PBE0": 1.408, "ωB97M-V": 1.41, "Hartree–Fock": 1.448, "ZBL": 1.708, "Kr–C": 1.475, "Molière": 1.503}, "formulas'_errors_in_%_of_r²SCAN's_distance": {"ZBL": 21.5, "Kr–C": 4.9, "Molière": 6.9}, "of_the_methods_but_Hartree–Fock": {"spread_in_%_of_r²SCAN's_distance": 1.5, "against_ZBL": "all stop the atoms closer together"}}, {"energy_eV": 100, "distance_Å": {"r²SCAN": 1.195, "LDA": 1.188, "PBE0": 1.195, "ωB97M-V": 1.195, "Hartree–Fock": 1.206, "ZBL": 1.364, "Kr–C": 1.22, "Molière": 1.263}, "formulas'_errors_in_%_of_r²SCAN's_distance": {"ZBL": 14.1, "Kr–C": 2.1, "Molière": 5.7}, "of_the_methods_but_Hartree–Fock": {"spread_in_%_of_r²SCAN's_distance": 0.6, "against_ZBL": "all stop the atoms closer together"}}, {"energy_eV": 300, "distance_Å": {"r²SCAN": 0.984, "LDA": 0.981, "PBE0": 0.984, "ωB97M-V": 0.984, "Hartree–Fock": 0.986, "ZBL": 1.089, "Kr–C": 0.997, "Molière": 1.05}, "formulas'_errors_in_%_of_r²SCAN's_distance": {"ZBL": 10.7, "Kr–C": 1.4, "Molière": 6.7}, "of_the_methods_but_Hartree–Fock": {"spread_in_%_of_r²SCAN's_distance": 0.3, "against_ZBL": "all stop the atoms closer together"}}, {"energy_eV": 1000, "distance_Å": {"r²SCAN": 0.761, "LDA": 0.76, "PBE0": 0.761, "ωB97M-V": 0.761, "Hartree–Fock": 0.762, "ZBL": 0.827, "Kr–C": 0.768, "Molière": 0.825}, "formulas'_errors_in_%_of_r²SCAN's_distance": {"ZBL": 8.6, "Kr–C": 0.9, "Molière": 8.4}, "of_the_methods_but_Hartree–Fock": {"spread_in_%_of_r²SCAN's_distance": 0.2, "against_ZBL": "all stop the atoms closer together"}}, {"energy_eV": 3000, "distance_Å": {"r²SCAN": 0.58, "LDA": 0.579, "PBE0": 0.58, "ωB97M-V": 0.58, "Hartree–Fock": 0.58, "ZBL": 0.62, "Kr–C": 0.58, "Molière": 0.631}, "formulas'_errors_in_%_of_r²SCAN's_distance": {"ZBL": 7.0, "Kr–C": 0.0, "Molière": 8.9}, "of_the_methods_but_Hartree–Fock": {"spread_in_%_of_r²SCAN's_distance": 0.1, "against_ZBL": "all stop the atoms closer together"}}]}, "momentum_transfer_cross_section": {"about": "The classical scattering integral of 1 − cos θ over the impact area, at that energy in the centre-of-mass frame, by our own quadrature. A calculated curve counts only where it's positive, so the pair's attraction is left out. The nuclear stopping is the energy that the moving atom loses to one at rest, integrated over the impact area, and so is that area times half its loss in a head-on collision. It's for the elements' mean masses, and leaves out electronic stopping.", "values": [{"energy_eV": 100, "area_Å²": {"r²SCAN": 5.02, "LDA": 4.95, "PBE0": 5.02, "ωB97M-V": 5.02, "ZBL": 6.66, "Kr–C": 5.23, "Molière": 5.54}, "formulas'_errors_in_%_of_r²SCAN's_area": {"ZBL": 32.7, "Kr–C": 4.1, "Molière": 10.2}, "nuclear_stopping": {"W on Os": {"energy_in_the_laboratory_eV": 197, "eV_Å²": {"r²SCAN": 494.0, "ZBL": 655.0}}, "Os on W": {"energy_in_the_laboratory_eV": 203, "eV_Å²": {"r²SCAN": 511.0, "ZBL": 678.0}}}}, {"energy_eV": 300, "area_Å²": {"r²SCAN": 3.49, "LDA": 3.47, "PBE0": 3.49, "ωB97M-V": 3.49, "ZBL": 4.31, "Kr–C": 3.57, "Molière": 3.9}, "formulas'_errors_in_%_of_r²SCAN's_area": {"ZBL": 23.4, "Kr–C": 2.2, "Molière": 11.8}, "nuclear_stopping": {"W on Os": {"energy_in_the_laboratory_eV": 590, "eV_Å²": {"r²SCAN": 1030.0, "ZBL": 1270.0}}, "Os on W": {"energy_in_the_laboratory_eV": 610, "eV_Å²": {"r²SCAN": 1070.0, "ZBL": 1320.0}}}}, {"energy_eV": 1000, "area_Å²": {"r²SCAN": 2.15, "LDA": 2.14, "PBE0": 2.15, "ωB97M-V": 2.15, "ZBL": 2.55, "Kr–C": 2.18, "Molière": 2.49}, "formulas'_errors_in_%_of_r²SCAN's_area": {"ZBL": 18.6, "Kr–C": 1.7, "Molière": 15.8}, "nuclear_stopping": {"W on Os": {"energy_in_the_laboratory_eV": 1966, "eV_Å²": {"r²SCAN": 2110.0, "ZBL": 2500.0}}, "Os on W": {"energy_in_the_laboratory_eV": 2035, "eV_Å²": {"r²SCAN": 2180.0, "ZBL": 2590.0}}}}, {"energy_eV": 3000, "area_Å²": {"r²SCAN": 1.28, "LDA": 1.28, "PBE0": 1.28, "ωB97M-V": 1.28, "ZBL": 1.48, "Kr–C": 1.29, "Molière": 1.51}, "formulas'_errors_in_%_of_r²SCAN's_area": {"ZBL": 15.7, "Kr–C": 0.8, "Molière": 18.6}, "nuclear_stopping": {"W on Os": {"energy_in_the_laboratory_eV": 5899, "eV_Å²": {"r²SCAN": 3770.0, "ZBL": 4360.0}}, "Os on W": {"energy_in_the_laboratory_eV": 6104, "eV_Å²": {"r²SCAN": 3900.0, "ZBL": 4510.0}}}}]}, "electronic_states": {"about": "In r²SCAN. The screening is the energy as a share of the bare nuclei's repulsion. The spin is the excess of electrons with one spin over those with the other, or 2S. Where S² is well over S(S + 1), the determinant mixes several spin states, and its spin needn't be the true ground state's. Other methods' spins are given where their lowest configuration's differs. A dipole is positive if the second atom's end is. The next configuration's energy is over the lowest's, and is given only where one that was run lies within 1 eV. It has to differ in its numbers of σ, π, δ or φ electrons, or of doubly filled orbitals.", "values": [{"distance_Å": 0.45, "screening": 0.0412, "electrons": "49 σ, 64 π, 29 δ, 8 φ", "spin": 2, "S²": 2.01, "highest_filled_level_eV": -3.23, "dipole_D": -0.73, "spin_in_other_methods": {"LDA": 0, "PBE0": 0, "ωB97M-V": 0, "Hartree–Fock": 0}, "next_configuration_eV": 0.36, "starts_tried": 20}, {"distance_Å": 0.5, "screening": 0.0322, "electrons": "50 σ, 64 π, 28 δ, 8 φ", "spin": 0, "S²": 0.0, "highest_filled_level_eV": -4.19, "dipole_D": -0.79, "next_configuration_eV": 0.68, "starts_tried": 18}, {"distance_Å": 0.6, "screening": 0.0195, "electrons": "52 σ, 62 π, 28 δ, 8 φ", "spin": 2, "S²": 2.07, "highest_filled_level_eV": -3.46, "dipole_D": -0.82, "next_configuration_eV": 0.14, "starts_tried": 21}, {"distance_Å": 0.7, "screening": 0.0123, "electrons": "52 σ, 62 π, 28 δ, 8 φ", "spin": 4, "S²": 6.0, "highest_filled_level_eV": -3.92, "dipole_D": 0.31, "next_configuration_eV": 0.62, "starts_tried": 23}, {"distance_Å": 0.8, "screening": 0.00795, "electrons": "52 σ, 62 π, 28 δ, 8 φ", "spin": 4, "S²": 6.0, "highest_filled_level_eV": -4.18, "dipole_D": 0.34, "starts_tried": 23}, {"distance_Å": 0.9, "screening": 0.00519, "electrons": "52 σ, 62 π, 28 δ, 8 φ", "spin": 2, "S²": 2.48, "highest_filled_level_eV": -4.68, "dipole_D": -1.22, "spin_in_other_methods": {"Hartree–Fock": 4}, "next_configuration_eV": 0.23, "starts_tried": 23}, {"distance_Å": 1.0, "screening": 0.0034, "electrons": "52 σ, 62 π, 28 δ, 8 φ", "spin": 2, "S²": 2.31, "highest_filled_level_eV": -4.51, "dipole_D": -1.42, "spin_in_other_methods": {"Hartree–Fock": 4}, "next_configuration_eV": 0.36, "starts_tried": 17}, {"distance_Å": 1.1, "screening": 0.00223, "electrons": "52 σ, 62 π, 28 δ, 8 φ", "spin": 2, "S²": 2.21, "highest_filled_level_eV": -4.34, "dipole_D": -1.45, "spin_in_other_methods": {"Hartree–Fock": 4}, "next_configuration_eV": 0.26, "starts_tried": 18}, {"distance_Å": 1.2, "screening": 0.00144, "electrons": "53 σ, 61 π, 28 δ, 8 φ", "spin": 2, "S²": 2.01, "highest_filled_level_eV": -4.22, "dipole_D": -1.06, "spin_in_other_methods": {"Hartree–Fock": 4}, "next_configuration_eV": 0.13, "starts_tried": 35}, {"distance_Å": 1.3, "screening": 0.000908, "electrons": "53 σ, 60 π, 29 δ, 8 φ", "spin": 2, "S²": 2.01, "highest_filled_level_eV": -3.13, "dipole_D": -0.8, "spin_in_other_methods": {"LDA": 0, "ωB97M-V": 0}, "next_configuration_eV": 0.1, "starts_tried": 37}, {"distance_Å": 1.4, "screening": 0.00054, "electrons": "53 σ, 60 π, 29 δ, 8 φ", "spin": 2, "S²": 2.01, "highest_filled_level_eV": -3.35, "dipole_D": -0.66, "spin_in_other_methods": {"LDA": 0}, "next_configuration_eV": 0.4, "starts_tried": 34}, {"distance_Å": 1.5, "screening": 0.000291, "electrons": "53 σ, 60 π, 29 δ, 8 φ", "spin": 2, "S²": 2.01, "highest_filled_level_eV": -3.54, "dipole_D": -0.65, "spin_in_other_methods": {"LDA": 0}, "next_configuration_eV": 0.5, "starts_tried": 34}, {"distance_Å": 1.6, "screening": 0.000126, "electrons": "53 σ, 60 π, 29 δ, 8 φ", "spin": 2, "S²": 2.01, "highest_filled_level_eV": -3.71, "dipole_D": -0.72, "next_configuration_eV": 0.57, "starts_tried": 34}, {"distance_Å": 1.8, "screening": -4.72e-05, "electrons": "53 σ, 60 π, 29 δ, 8 φ", "spin": 2, "S²": 2.02, "highest_filled_level_eV": -4.05, "dipole_D": -1.04, "spin_in_other_methods": {"LDA": 0}, "next_configuration_eV": 0.14, "starts_tried": 34}, {"distance_Å": 2.0, "screening": -0.000105, "electrons": "53 σ, 60 π, 29 δ, 8 φ", "spin": 2, "S²": 2.56, "highest_filled_level_eV": -4.23, "dipole_D": -1.74, "spin_in_other_methods": {"LDA": 0}, "next_configuration_eV": 0.2, "starts_tried": 41}]}, "convergence_with_the_basis": [{"distance_Å": 0.6, "r²SCAN_eV": {"double_zeta": 2654.5, "triple_zeta": 2629.2, "quadruple_zeta": 2623.1}, "triple_over_quadruple_in_%": 0.2}, {"distance_Å": 1.0, "r²SCAN_eV": {"double_zeta": 281.1, "triple_zeta": 275.4, "quadruple_zeta": 272.0}, "triple_over_quadruple_in_%": 1.3}, {"distance_Å": 1.4, "r²SCAN_eV": {"double_zeta": 32.17, "triple_zeta": 31.21, "quadruple_zeta": 30.63}, "triple_over_quadruple_in_%": 1.9}, {"distance_Å": 1.6, "r²SCAN_eV": {"double_zeta": 6.877, "triple_zeta": 6.39, "quadruple_zeta": 6.185}, "triple_over_quadruple_in_%": 3.3}], "against_VASP": {"about": "How close VASP's PAW files can come. These are other runs than those above: r²SCAN without spin and with Fermi smearing of 0.3 eV, for the pair and its atoms, so that both codes treat spin and occupations alike. The values are free energies. VASP had its PBE-made files, a cubic box of 11 Å and the stated cutoff. Its error is against PySCF with all electrons, and includes those of its frozen cores, its overlapping spheres, its cutoff and its box, and that of PySCF's basis. The box's reached 3.5% in tests with Cs, at 3 eV. VASP's error is given as a percentage only where the all-electron repulsion is over 3 eV. A null is a run that didn't converge or finish, as VASP's may not where its spheres overlap far.", "values": [{"distance_Å": 1.2, "all_electrons_eV": 92.63, "VASP_eV": {"W and Os at 400 eV": 23.72, "W_sv and Os_pv at 400 eV": 112.5, "W_sv_GW and Os_sv_GW at 900 eV": 102.2}, "error_in_%": {"W and Os at 400 eV": -74.4, "W_sv and Os_pv at 400 eV": 21.4, "W_sv_GW and Os_sv_GW at 900 eV": 10.3}}, {"distance_Å": 1.3, "all_electrons_eV": 51.73, "VASP_eV": {"W and Os at 400 eV": 12.03, "W_sv and Os_pv at 400 eV": 64.85, "W_sv_GW and Os_sv_GW at 900 eV": 57.96}, "error_in_%": {"W and Os at 400 eV": -76.7, "W_sv and Os_pv at 400 eV": 25.4, "W_sv_GW and Os_sv_GW at 900 eV": 12.0}}, {"distance_Å": 1.4, "all_electrons_eV": 26.56, "VASP_eV": {"W and Os at 400 eV": 4.21, "W_sv and Os_pv at 400 eV": 34.55, "W_sv_GW and Os_sv_GW at 900 eV": 30.05}, "error_in_%": {"W and Os at 400 eV": -84.2, "W_sv and Os_pv at 400 eV": 30.1, "W_sv_GW and Os_sv_GW at 900 eV": 13.1}}, {"distance_Å": 1.5, "all_electrons_eV": 11.17, "VASP_eV": {"W and Os at 400 eV": -1.354, "W_sv and Os_pv at 400 eV": 15.83, "W_sv_GW and Os_sv_GW at 900 eV": 13.0}, "error_in_%": {"W and Os at 400 eV": -112.1, "W_sv and Os_pv at 400 eV": 41.7, "W_sv_GW and Os_sv_GW at 900 eV": 16.5}}, {"distance_Å": 1.6, "all_electrons_eV": 1.887, "VASP_eV": {"W and Os at 400 eV": -4.979, "W_sv and Os_pv at 400 eV": 4.58, "W_sv_GW and Os_sv_GW at 900 eV": 2.832}}, {"distance_Å": 1.8, "all_electrons_eV": -6.57, "VASP_eV": {"W and Os at 400 eV": -8.554, "W_sv and Os_pv at 400 eV": -5.675, "W_sv_GW and Os_sv_GW at 900 eV": -6.345}}, {"distance_Å": 2.0, "all_electrons_eV": -8.58, "VASP_eV": {"W and Os at 400 eV": -9.148, "W_sv and Os_pv at 400 eV": -8.277, "W_sv_GW and Os_sv_GW at 900 eV": -8.533}}, {"distance_Å": 2.2, "all_electrons_eV": -8.079, "VASP_eV": {"W and Os at 400 eV": -8.201, "W_sv and Os_pv at 400 eV": -7.962, "W_sv_GW and Os_sv_GW at 900 eV": -8.06}}, {"distance_Å": 2.4, "all_electrons_eV": null, "VASP_eV": {"W and Os at 400 eV": -6.745, "W_sv and Os_pv at 400 eV": -6.702, "W_sv_GW and Os_sv_GW at 900 eV": -6.742}}]}, "notes_on_the_results": {"doubts": ["It has no MP2 or CCSD(T), since these atoms' levels have no common gap under which to freeze their cores and leave few enough electrons."]}, "run_times": ["a free atom's levels in PySCF, in r²SCAN and then Hartree–Fock, to choose its frozen core, 2 runs (1 atoms): 18 to 20 s each on 16 vCPUs (AMD EPYC).", "all-electron runs of a free atom in PySCF: a search of its configurations in r²SCAN, and then LDA, PBE0, ωB97M-V, Hartree–Fock, 2 runs (1 atoms): 240 to 261 s each on 16 vCPUs (AMD EPYC).", "all-electron runs of the pair at each distance in PySCF: a search of its configurations in r²SCAN, and then LDA, PBE0, ωB97M-V, Hartree–Fock (2 atoms): 25,810 s on 32 vCPUs (AMD EPYC).", "a search of the pair's configurations, in all-electron Hartree–Fock in PySCF (2 atoms): 12,594 s on 32 vCPUs (AMD EPYC).", "all-electron runs of a free atom in PySCF, from each high-spin filling of its s and d orbitals: r²SCAN, LDA, PBE0, ωB97M-V, Hartree–Fock, 2 runs (1 atoms): 156 to 534 s each on 16 vCPUs (AMD EPYC).", "all-electron r²SCAN single points without spin in PySCF, of the pair and its atoms (2 atoms): 953 s on 16 vCPUs (AMD EPYC)."]}